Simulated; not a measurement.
{"formula": "RhGa3", "space_group": "P4_2/mnm", "property": "relaxed structure and ground state", "method": {"name": "r²SCAN+rVV10", "program": "dft", "in_general": "The crystal is relaxed with density functional theory in a plane-wave PAW code, using r²SCAN+rVV10, with spin. That is r²SCAN, a meta-GGA functional, with the nonlocal rVV10 term for dispersion forces. DFT starts from a learned potential's guess (PET-MAD or PET-OMat) where that lies near the starting structure, and from the starting structure too where the guess goes far. A few collinear magnetic orders are tried wherever a moment survives, and the relaxation keeps the starting symmetry unless such an order lowers it. All this is at 0 K, for perfectly ordered crystals, without zero-point energy, spin–orbit coupling or a Hubbard U."}, "structure": {"cell": {"a": 6.468, "c": 6.532}, "sites": [["Rh", "4f", 0.1587, 0.1587, 0], ["Ga", "4c", 0, 0.5, 0], ["Ga", "8j", 0.3575, 0.3575, 0.2469]], "relaxed_in": "r²SCAN+rVV10", "starting_structure": "a calculated one from the Materials Project", "before_relaxation": {"space_group": "P4_2/mnm", "cell": {"a": 6.484, "c": 6.594}, "sites": [["Rh", "4f", 0.1601, 0.1601, 0], ["Ga", "4c", 0, 0.5, 0], ["Ga", "8j", 0.3571, 0.3571, 0.2493]]}}, "values": {"volume_Å3_per_atom": 17.08, "density_g_per_cm3": 7.59, "formation_energy_eV_per_atom": -0.425, "cohesive_energy_eV_per_atom": 4.15, "band_gap_eV": 0.0, "magnetic_order": "none"}, "notes_on_the_results": {"notes": ["Relaxed RhGa₃: space group P4_2/mnm, 16 atoms in the primitive cell, 17.08 Å³ per atom, 7.59 g/cm³", "Neighbours: Rh has 8 Ga (4 at 2.43 and 4 at 2.56 Å) and 1 Rh at 2.90 Å. Ga1 has 2 Rh at 2.43 Å (180° apart) and 8 Ga (4 at 2.97 and 4 at 2.99 Å). Ga2 has 3 Rh (1 at 2.43 and 2 at 2.56 Å) and 5 Ga (1 at 2.61, 2 at 2.97 and 2 at 2.99 Å).", "Formation energy: −0.425 eV per atom, from fcc Rh (space group Fm-3m) and α-Ga (space group Cmce).", "Magnetism: no moments survive from a start with parallel spins.", "Band gap (r²SCAN+rVV10): none, as the valence and conduction bands overlap, by at least 0.53 eV. The density of states at the Fermi level, averaged over about 0.1 eV, is 0.15 per eV per atom."]}, "run_times": {"this_calculation": ["r²SCAN+rVV10 single point, 2 runs (16 atoms): 8 s (128 k-points, light settings) and 10 s (36 k-points, spin-polarised) on 4 vCPUs (AMD EPYC).", "r²SCAN+rVV10 single point, 2 runs (16 atoms): 14 s (320 k-points) and 23 s (128 k-points, spin-polarised, light settings) on 16 vCPUs.", "r²SCAN+rVV10 relaxation (16 atoms, 128 k-points, 7 steps): 15 s on 16 vCPUs (Intel Xeon).", "r²SCAN+rVV10 single point with band energies, 3 runs (16 atoms, 180 k-points): from 9 s (bands at 10 k-points) to 51 s (bands at 271 k-points) on 16 vCPUs (Intel Xeon), summing to 1.7 min.", "r²SCAN+rVV10 single point with band energies (16 atoms, 180 k-points, bands at 7 k-points): 13 s on 4 vCPUs (AMD EPYC).", "Together these used 43 vCPU-minutes."]}}